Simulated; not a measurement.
{"formula": "LaIrGe3", "space_group": "I4mm", "property": "Seebeck coefficient against doping and temperature", "of": {"carriers": "holes"}, "method": {"name": "Boltzmann equation at a constant relaxation time, on r²SCAN's bands with spin–orbit coupling", "program": "The DFT code and BoltzTraP2 26.3.1", "known_error": "In our tests on six undoped semimetals at 300 K, it had the wrong sign in four, and missed the measured coefficients by 9 to 177 μV/K. In later tests with the DFT code on ScAs and WSi₂, whose bands overlap by over 1 eV, it had the right signs, and missed their small coefficients by up to 7 μV/K. Our only test on a doped crystal whose bands overlap by over 0.1 eV in r²SCAN was Cu₃SbSe₄, which is really a semiconductor, and there it missed measured coefficients by up to 340 μV/K."}, "notes": ["Each mass is that of one parabolic band with as many holes and the same conductivity or Seebeck coefficient. Those are of the holes alone, and count the undoped crystal's own among them.", "The values without an axis are for grains of all orientations side by side.", "While one sign of carrier conducts, the coefficient depends on how the relaxation time changes with energy, and not on its length. The second set of values has scattering in proportion to the density of states, which in doped crystals missed measurements by more, nearly always falling short, and sometimes had the wrong sign. Among undoped semimetals it had the measured sign in CoSi, NbP, NbAs, TaAs and ScAs, but on r²SCAN's bands not in Fe₂VAl.", "Doping only moves the Fermi level in the static crystal's bands, which is crude at 10²¹ per cm³. Phonon drag and polarons are left out, and whether the crystal can be so doped or so heated isn't calculated."], "caution": "Some of these results are doubtful; see the notes after them.", "values": {"net_doping_per_cm3": [1e+18, 1e+19, 1e+20, 1e+21], "seebeck_coefficient_microvolt_per_K": {"300 K": [2, 2, 3, 3], "600 K": [4, 4, 4, 4], "900 K": [4, 4, 5, 5]}, "seebeck_coefficient_with_scattering_by_density_of_states_microvolt_per_K": {"300 K": [3, 3, 3, 3], "600 K": [6, 6, 6, 5], "900 K": [8, 8, 8, 6]}, "seebeck_coefficient_by_axis_microvolt_per_K": {"a": {"300 K": [0, 0, 0, 0], "600 K": [-1, -1, -1, 0], "900 K": [-3, -3, -3, -1]}, "c": {"300 K": [6, 6, 6, 6], "600 K": [11, 11, 11, 11], "900 K": [16, 16, 16, 15]}}, "conductivity_over_relaxation_time_1e18_per_ohm_m_s": {"300 K": [270, 270, 270, 280], "600 K": [270, 270, 270, 280], "900 K": [270, 270, 270, 280]}, "conductivity_over_relaxation_time_by_axis_1e18_per_ohm_m_s": {"a": {"300 K": [240, 240, 240, 240], "600 K": [240, 240, 240, 240], "900 K": [250, 250, 240, 240]}, "c": {"300 K": [330, 330, 330, 350], "600 K": [330, 330, 330, 350], "900 K": [330, 330, 330, 350]}}, "undoped_seebeck_coefficient_microvolt_per_K": {"300 K": 2, "600 K": 4, "900 K": 4}, "undoped_seebeck_coefficient_with_scattering_by_density_of_states_microvolt_per_K": {"300 K": 3, "600 K": 6, "900 K": 8}, "undoped_seebeck_coefficient_by_axis_microvolt_per_K": {"a": {"300 K": 0, "600 K": -1, "900 K": -3}, "c": {"300 K": 6, "600 K": 11, "900 K": 16}}, "undoped_conductivity_over_relaxation_time_1e18_per_ohm_m_s": {"300 K": 270, "600 K": 270, "900 K": 270}, "undoped_conductivity_over_relaxation_time_by_axis_1e18_per_ohm_m_s": {"a": {"300 K": 240, "600 K": 240, "900 K": 250}, "c": {"300 K": 330, "600 K": 330, "900 K": 330}}, "undoped_carriers_of_each_sign_per_cm3": {"300 K": 3e+21, "600 K": 3.1e+21, "900 K": 3.1e+21}, "fermi_level_below_the_valence_band_top_eV": {"300 K": [0.89, 0.89, 0.9, 0.96], "600 K": [0.89, 0.89, 0.9, 0.96], "900 K": [0.89, 0.89, 0.9, 0.96]}, "conductivity_mass_in_electron_masses": {"300 K": [0.69, 0.69, 0.69, 0.68], "600 K": [0.69, 0.69, 0.69, 0.69], "900 K": [0.7, 0.7, 0.7, 0.7]}, "seebeck_mass_in_electron_masses": {"300 K": [1.2, 1.2, 1.2, 1.2], "600 K": [1.2, 1.2, 1.2, 1.1], "900 K": [1.1, 1.1, 1.1, 1.1]}, "highest_power_factor_over_relaxation_time_1e10_W_per_m_K2_s": {"300 K": 0.19, "600 K": 0.54, "900 K": 0.83}, "doping_at_that_power_factor_per_cm3": {"300 K": 6e+20, "600 K": 1e+21, "900 K": 1e+21}, "seebeck_coefficient_at_that_power_factor_microvolt_per_K": {"300 K": 3, "600 K": 4, "900 K": 5}, "overlap_of_these_bands_eV": 1.95}, "structure": {"cell": {"a": 4.452, "c": 10.092}, "sites": [["La", "2a", 0, 0, 0], ["Ir", "2a", 0, 0, 0.3397], ["Ge", "2a", 0, 0, 0.5781], ["Ge", "4b", 0, 0.5, 0.2365]], "relaxed_in": "r²SCAN", "starting_structure": "a calculated one from the Materials Project"}, "ground_state": {"method": "r²SCAN", "program": "dft", "energy_above_hull_meV_per_atom": 0, "magnetic_order": "none"}, "notes_on_the_results": {"notes": ["The undoped crystal's own electrons and holes change the coefficient by 10 μV/K or more up to 10²¹ per cm³ at 300 K, up to 10²¹ at 600 K and up to 10²¹ at 900 K, and the second set's often at heavier doping and lower temperature too. Those values hang on the overlap, and on giving electrons and holes the same relaxation time. HSE06 gives these bands no gap.", "The bands have an overlap of 1.95 eV, against an overlap of 1.93 eV without spin–orbit coupling. A narrow gap or an overlap can change much with the method, and these results with it. r²SCAN puts empty f bands too low and filled ones too high, so these results would be unreliable if the narrow f bands of La lay near a band edge, which this calculation doesn't tell.", "Within 0.3 eV of their top, the valence bands have maxima at a point near k = (0, 0, 0.88) (2 valleys, in one spin–orbit branch) and at the zone-boundary point k = (0, 0, 1) (one valley, in one spin–orbit branch, 0.02 eV lower). Here k is in the reciprocal axes of the conventional cell. Valleys with a barrier of under 15 meV between them count as one. Where the coupling parts the spins, a valley that is named for a point may lie beside it.", "BoltzTraP2 interpolated the bands from 783 k-points that symmetry leaves distinct, and misses further points in and around the overlap by about 3 meV.", "If the real crystal has a gap, even HSE06 may leave it too narrow or closed, since the structure was relaxed without one, which can move the bonds that set it.", "The undoped values hang on the overlap, and the coefficient above all on the assumption that electrons and holes have the same relaxation time.", "The highest power factor is sought among the dopings of 10¹⁷ to 10²¹ per cm³ that give the coefficient the carriers' own sign, and leave the Fermi level within 0.5 eV of the overlap. At 600 and 900 K it is still rising at one of those limits. At 300, 600 and 900 K its coefficient is under 100 μV/K in size, so the carriers' own conduction of heat would leave a poor thermoelectric."]}, "run_times": {"this_property": ["r²SCAN+SOC single point with band energies, 4 runs (5 atoms, 512 k-points): from 14 s (bands at 48 k-points) to 31 s (bands at 263 k-points) on 16 vCPUs (AMD EPYC), summing to 1.7 min.", "BoltzTraP2, band interpolation and Boltzmann transport (5 atoms, 18 bands, 783 irreducible k-points): 41 s on 4 vCPUs (AMD EPYC).", "BoltzTraP2, band interpolation and search for valleys (5 atoms, 18 bands, 783 irreducible k-points): 29 s on 4 vCPUs (AMD EPYC).", "Together these used 32 vCPU-minutes."]}}